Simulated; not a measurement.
{"formula": "AsSeI", "space_group": "P2_1/c", "property": "the gap in a hybrid made for molecules, with unscreened exchange at long range", "method": {"name": "a long-range corrected hybrid, starting from the crystal as relaxed in r²SCAN+rVV10", "program": "dft", "settings": {"hybrid": "CAM-B3LYP"}, "run_in": "CAM-B3LYP", "as_run": ["The DFT code calculated the crystal as relaxed in r²SCAN+rVV10, with no atom moved, in CAM-B3LYP, which has 19% exact exchange at short range and 65% at long range, with parameters fitted to molecules."], "in_general": "CAM-B3LYP (Yanai et al., 2004) and LC-ωPBE (Vydrov and Scuseria, 2006) lack a crystal's screening. Spin–orbit coupling and zero-point motion are left out. Allowing for those, in our tests CAM-B3LYP's gaps were 1 to 3 eV too wide in semiconductors and main-group oxides, and LC-ωPBE's 4 to 5, reaching 5 and 7 with partly filled d shells. CAM-B3LYP was within about 1 eV in alkali halides and alkaline-earth fluorides. The DFT code gives the levels and the moments. Our own scripts find the band edges, taking levels between the k-mesh's points from a like hybrid of shorter range.", "caveats": ["Spin–orbit coupling, which is left out, may narrow this gap. In our tests on 207 iodides, pooled over methods from PBE and r²SCAN to hybrids and G₀W₀, it took 0.2 eV off the gap in the median, and up to 0.5."]}, "notes": ["The DFT code calculated the crystal as relaxed in r²SCAN+rVV10, with no atom moved, in CAM-B3LYP, which has 19% exact exchange at short range and 65% at long range, with parameters fitted to molecules."], "values": {"band_gap_by_CAM-B3LYP_in_eV": 4.68}, "structure": {"cell": {"a": 8.903, "b": 4.097, "c": 13.001, "beta": 130.51}, "sites": [["As", "4e", 0.2207, 0.1269, 0.3616], ["Se", "4e", 0.0882, 0.5458, 0.1853], ["I", "4e", 0.3587, -0.0036, 0.0808]], "relaxed_in": "r²SCAN+rVV10", "starting_structure": "a measured one from the Crystallography Open Database"}, "notes_on_the_results": {"notes": ["Band gap (CAM-B3LYP): 4.68 eV, indirect, from Γ to the zone-boundary point k = (0.5, 0, 0). The least direct gap is 4.73 eV, at the zone-boundary point k = (0.5, 0, 0). Spin–orbit coupling, which is left out, may narrow this gap. In our tests on 207 iodides, pooled over methods from PBE and r²SCAN to hybrids and G₀W₀, it took 0.2 eV off the gap in the median, and up to 0.5. r²SCAN+rVV10's own gap is 1.58 eV, and its least direct gap is 1.64 eV. Here k is in the reciprocal axes of the conventional cell."]}, "run_times": {"this_calculation": ["CAM-B3LYP single point (12 atoms, 30 k-points): 93 s on 16 vCPUs (AMD EPYC).", "The DFT code, double-range-separated hybrid single point with band energies (12 atoms, 30 k-points, bands at 3 k-points): 2.5 min on 16 vCPUs (Intel Xeon).", "Together these used 66 vCPU-minutes."]}}